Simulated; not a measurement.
{"formula": "Ca8SnBi5", "space_group": "I-4", "property": "orbital make-up of the electronic states", "method": {"name": "r²SCAN+rVV10, with Löwdin's projections of the states", "program": "our DFT code", "known_error": "In our tests on 61 crystals, our DFT code and VASP agreed within 0.05 eV on a centre and 1 point on a share nine times in ten, but another choice of orbitals often changes a share by 10 to 60% of itself, and typically moves a centre by 0.1 eV, or by 0.3 for an early metal's d and 0.7 for a metal's p."}, "notes": ["Our DFT code projects the states on free atoms' orbitals, made orthogonal by Löwdin's method, and our own script averages over energy, so counts and shares are approximate.", "A shell's centre is the mean energy of the middle 80% of its filled states, over all its element's atoms, and its marks are the means around their 10% and 90% points. Its count includes its share of the bonds, so a formally empty shell has one too.", "Energies are from the Fermi level, and states are counted down to −17 eV. A shell may have gaps between its marks, so its centre is a mean and needn't be a level. Weight in a distant band can pull a mark far out, and the centre too.", "Densities of states are of both spins, and are converged to about 5%, except beside narrow peaks and in dips. Those at the Fermi level are averaged over about 0.1 eV, so beside a steep edge they take in its tail.", "The rest of the states lies in shells that aren't named, such as most elements' outer s, or in no orbital, as between the atoms. Most metals' empty p shells aren't projected on, so their neighbours' counts and shares take in part of that weight.", "The empty d shell of Ca is projected on for the shares, and not for the counts.", "The d shell of Ca is wide enough to take in part of the neighbours' states, so its weight at the Fermi level can be too high.", "These states are calculated without spin–orbit coupling, which would split Bi 6p and Sn 5p.", "The remaining notes are on the crystal's structure and ground state.", "r²SCAN+rVV10 can give a metal moments that are too large, or that the real one lacks, and can choose the wrong order."], "caution": "The crystal's structure or ground state is in some doubt; see the notes after the results.", "values": {"filled_shells": {"Sn 5s": {"electrons_per_atom": 1.8, "centre_eV": -6.93, "lower_mark_eV": -7.5, "upper_mark_eV": -5.0}, "Sn 5p": {"electrons_per_atom": 3.6, "centre_eV": -1.39, "lower_mark_eV": -2.8, "upper_mark_eV": -0.3}, "Bi 6s": {"electrons_per_atom": 1.8, "centre_eV": -10.13, "lower_mark_eV": -10.4, "upper_mark_eV": -9.3}, "Bi 6p": {"electrons_per_atom": 4.8, "centre_eV": -1.52, "lower_mark_eV": -2.8, "upper_mark_eV": -0.5}}, "states_at_the_fermi_level_per_eV_per_atom": 0.12, "mean_states_per_eV_per_atom_in_ranges_from_the_fermi_level": {"−1.5 to 0 eV": 0.78, "−0.3 to 0 eV": 0.42, "0 to 0.3 eV": 0.42, "0 to 1.5 eV": 0.14}, "shares_at_the_fermi_level_percent": {"Bi 6p": 40, "Ca 3d": 28, "Sn 5p": 28, "the rest": 5}, "states_at_the_fermi_level_per_eV_per_atom_of_its_element": {"Ca 3d": 0.059, "Sn 5s": 0.002, "Sn 5p": 0.47, "Bi 6s": 0.002, "Bi 6p": 0.14}}, "structure": {"cell": {"a": 9.632, "c": 9.54}, "sites": [["Ca", "8g", 0.0746, 0.181, 0.3086], ["Ca", "8g", 0.0752, 0.3315, 0.9518], ["Sn", "2a", 0, 0, 0], ["Bi", "2c", 0, 0.5, 0.25], ["Bi", "8g", 0.1318, 0.2517, 0.6315]], "relaxed_in": "r²SCAN+rVV10", "starting_structure": "a calculated one from the Alexandria database"}, "ground_state": {"method": "r²SCAN+rVV10", "program": "our DFT code", "energy_above_hull_meV_per_atom": 45, "magnetic_order": "antiferromagnetic"}, "notes_on_the_results": {"notes": ["Within 1.5 eV of the Fermi level the density of states, per eV and atom and averaged over about 0.1 eV, is highest (1.12) at −0.60 eV. It stays above half of that from −1.13 to −0.18 eV. Within 1.5 eV of the Fermi level it is lowest (0.000) at +1.25 eV.", "The remaining notes are on the crystal's structure and ground state.", "The ground state's bands, in r²SCAN+rVV10, touch or overlap only slightly, and that functional can close a real gap.", "Spin–orbit coupling takes the ground state's density of states at the Fermi level from 0.12 to 0.49 per eV per atom.", "Spin–orbit coupling takes the ground state's largest spin moment from 0.53 to 0.30 μB."]}, "run_times": {"this_property": ["Our DFT code, r²SCAN+rVV10 single point with density of states, 2 runs (28 atoms, 3×3×3 k-mesh, 7×7×7 k-mesh for the density of states, spin-polarised): 5.9 to 7.5 min each on 16 vCPUs (AMD EPYC).", "Of these, the runs added for the analysis of the shells (methods run: r²SCAN+rVV10) used 95 vCPU-minutes.", "Of these, the runs added for the analysis of the Fermi level (methods run: r²SCAN+rVV10) used 2.0 vCPU-hours.", "A calculation may also rest on runs that weren't added for it."]}}